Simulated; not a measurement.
{"material": "amorphous SiO₂/largely crystalline HfO₂ with an oxide layer of 75% V and 25% Y", "family": "dipole layers between amorphous silica and largely crystalline hafnia", "design": {"dopant": "V", "codopant": "Y", "share": 25}, "added_cations_1e14_per_cm2": {"V": 5.44, "Y": 1.81}, "method": "Learned potentials made this structure. NEP89 quenched the two films, and PET-MAD relaxed them, and then, with every mass set to 25 u, melted the middle of the stack at 5000 K, held it at 3200 K for 4.5 ps, cooled it to 1400 K in 9 ps and then to 100 K, and relaxed it. r²SCAN at 500 eV (PAW, Γ point, dipole correction) then relaxed it for up to 12 steps, towards 0.12 eV/Å. Atoms tagged 0 stayed where the potentials put them, and those tagged 2 moved as one body. The undoped stacks' and crystalline oxides' values were calculated beforehand in the DFT code, with the same PAW files. A threshold shift is the vacuum step of a blank, which is the same stack with a layer of HfO₂, less this stack's.", "check_against_measurements": "This method missed its check: for six elements, differences between mean shifts were 0.32 V off, where 0.25 was allowed and predicting no change gives 0.44. That supports a large change's direction, and not its size. The other quantities are unchecked. No measured shift was compared for V. Measured with Y alone, in other stacks: −0.14 V for 0.1 nm of its oxide, and −0.22 V for 0.7 nm (Zheng et al., IEEE Transactions on Electron Devices, 2022).", "limits": "There is no silicon channel, gate metal or fixed charge, and the layer was put at the interface by hand. The potentials have no explicit long-range electrostatics. PET-MAD's energies favour large dipoles more than r²SCAN's do, so it probably exaggerates differences between layers. The slab's free faces can set its gap. The melt's height is fixed by an assumed volume for each oxide, which the added thickness mostly repeats.", "note": "This is one small glass. Its step scatters from glass to glass by 0.6 to 1.2 V, depending on the layer, so only the mean of many is a prediction. A state's shares are as the DFT code divides it among the atoms, and another division would give other shares.", "zero_of_the_shifts": "The blank only adds HfO₂ to HfO₂, which should shift nothing, yet its vacuum step lies 0.26 ± 0.05 V from that of the stack with no layer, for an unknown cause. So the zero of these shifts is unsure by about that much, and those from the blank were mostly more negative than the measured ones.", "threshold_shift_of_all_cells_V": {"mean": -0.318, "standard_error": 0.074, "cells": 126, "mean_from_the_stack_with_no_layer": -0.05}, "r2SCAN": {"vacuum_step_hafnia_less_silica_eV": -2.07, "slab_gap_eV": 1.818, "highest_filled_state_shares": {"O": 0.96, "Si": 0.04, "Hf": 0.0, "V": 0.0, "Y": 0.0}, "lowest_empty_state_shares": {"O": 0.22, "Si": 0.0, "Hf": 0.02, "V": 0.76, "Y": 0.0}, "threshold_shift_V": 0.426, "largest_force_left_eV_per_angstrom": 0.071, "dopants": {"V": {"effective_coordination_number": 3.71, "oxygen_bond_angstrom": 1.719, "share_of_its_oxygens_on_Si": 0.17, "share_of_its_oxygens_on_Hf": 0.48}, "Y": {"effective_coordination_number": 5.7, "oxygen_bond_angstrom": 2.255, "share_of_its_oxygens_on_Si": 0.08, "share_of_its_oxygens_on_Hf": 0.5}}, "Si_O_Si_bridges": 45, "oxygens_on_one_Si": 6, "O_O_bonds": 0}, "structure_from_the_learned_potentials": {"cell_angstrom": [10.5, 10.5, 30.0], "elements": "O O O O O O Si Si Si O O O Si O Si Si Si Si O O O O O Si O O O Si O O Si O O O Si O O O Si O O Si O O O O O Si Si O Si O O O O O Si O O Si O Si O Si Si Si O O Si O O O O Hf Hf O Hf Hf O O Hf O O O Hf O O O O O O O Hf O Hf O O O O O Hf Hf O O O Hf Hf Hf O Hf O Hf O O O Hf O Hf O O O O O Hf O O O O O Hf O O Hf O Hf O O O Hf O O Hf Hf O V V O O V O O O O O Y Y O O V O O O V O O O V O O O", "tags": "11001100000011010001100001110101101101101100000100001011100001010101011112222112122221212122212121222122211211112112121221211112221211111111221211111111111111111111111111", "positions_angstrom": [[9.223, 6.635, 12.775], [3.002, 3.92, 13.044], [2.245, 6.961, 6.033], [9.739, 0.756, 5.246], [1.536, 0.984, 11.304], [7.823, 10.321, 9.653], [4.377, 3.445, 6.814], [8.325, 4.834, 6.595], [2.793, 5.748, 6.961], [3.972, 4.904, 6.182], [1.731, 2.239, 8.885], [9.006, 8.667, 5.574], [6.109, 1.238, 11.942], [3.908, 8.177, 13.18], [6.05, 4.673, 8.823], [8.798, 0.574, 10.783], [5.438, 9.182, 6.651], [8.047, 7.608, 6.371], [8.058, 1.578, 7.017], [6.924, 3.794, 9.841], [3.566, 7.594, 10.658], [2.16, 9.079, 7.784], [0.265, 2.458, 6.823], [9.608, 6.411, 8.606], [4.755, 3.789, 8.375], [9.296, 6.099, 10.167], [3.409, 4.978, 10.535], [0.841, 10.002, 11.357], [3.973, 8.956, 5.975], [6.978, 5.582, 11.753], [6.451, 1.424, 6.895], [9.85, 1.716, 10.178], [5.053, 4.84, 14.516], [10.213, 9.863, 7.454], [2.371, 4.683, 11.75], [1.237, 3.651, 11.117], [1.187, 9.284, 5.376], [5.537, 6.067, 9.46], [7.07, 3.954, 11.449], [9.506, 5.06, 7.707], [2.038, 6.227, 12.284], [3.539, 4.211, 14.544], [5.422, 9.258, 8.294], [1.712, 4.614, 7.433], [3.032, 2.526, 6.701], [6.487, 8.022, 6.244], [5.645, 2.652, 6.183], [3.955, 6.306, 9.748], [9.346, 2.083, 6.157], [3.34, 6.514, 8.274], [2.411, 8.58, 6.248], [6.914, 4.845, 7.442], [6.627, 8.634, 12.399], [8.411, 7.38, 7.98], [0.698, 9.507, 9.853], [9.753, 10.122, 11.756], [0.945, 2.203, 10.358], [0.404, 7.352, 8.377], [8.251, 6.157, 5.658], [1.647, 2.975, 7.455], [6.047, 0.08, 6.091], [2.785, 7.696, 12.097], [5.942, 1.275, 8.428], [8.675, 5.678, 11.643], [10.173, 9.781, 5.832], [6.182, 10.426, 9.282], [8.738, 3.546, 5.673], [5.483, 0.354, 10.693], [0.667, 8.96, 8.397], [8.699, 3.998, 11.783], [1.669, 8.892, 12.171], [5.99, 2.88, 12.056], [3.644, 2.828, 15.445], [1.972, 4.431, 23.221], [8.97, 4.425, 23.227], [0.221, 0.29, 22.93], [0.226, 7.015, 24.323], [7.055, 8.231, 20.585], [5.458, 9.521, 21.057], [7.224, 5.54, 22.942], [7.246, 2.799, 20.668], [7.224, 0.291, 22.936], [5.475, 5.871, 24.754], [0.205, 3.012, 22.738], [3.722, 1.762, 24.322], [10.424, 6.464, 19.893], [1.971, 0.622, 24.74], [9.447, 2.127, 17.527], [5.469, 3.059, 24.707], [2.048, 9.47, 21.177], [1.981, 8.315, 24.686], [3.74, 8.264, 22.734], [0.217, 1.763, 24.322], [0.434, 10.402, 17.217], [3.73, 7.017, 24.322], [3.641, 4.312, 19.309], [8.976, 8.312, 24.7], [7.421, 6.56, 19.512], [1.976, 5.875, 24.746], [1.964, 3.061, 24.688], [5.476, 9.676, 23.218], [0.383, 8.372, 20.512], [8.972, 0.617, 24.747], [3.725, 0.291, 22.928], [5.48, 8.313, 24.697], [5.38, 5.472, 19.336], [5.518, 0.305, 19.325], [5.475, 4.426, 23.23], [9.565, 8.469, 18.249], [3.788, 2.856, 20.64], [8.918, 1.698, 20.646], [2.646, 6.614, 16.763], [5.467, 0.616, 24.745], [2.324, 1.567, 20.207], [1.986, 3.959, 21.186], [7.22, 1.763, 24.329], [6.998, 9.494, 19.006], [8.971, 9.676, 23.22], [0.296, 0.297, 19.836], [8.979, 5.869, 24.751], [3.73, 3.012, 22.741], [7.138, 4.034, 19.011], [3.728, 5.539, 22.937], [1.977, 0.028, 18.704], [3.466, 6.658, 18.703], [5.596, 5.249, 17.307], [5.241, 7.048, 20.574], [8.963, 3.06, 24.705], [7.218, 3.01, 22.744], [1.974, 9.681, 23.214], [8.943, 9.078, 20.963], [0.222, 5.537, 22.936], [3.53, 8.185, 20.42], [5.54, 4.238, 21.049], [0.394, 2.266, 20.731], [3.003, 0.386, 16.714], [8.681, 4.32, 21.132], [1.652, 8.571, 18.907], [1.81, 5.355, 19.691], [2.079, 6.876, 20.963], [0.22, 8.262, 22.737], [7.228, 7.017, 24.329], [8.944, 5.27, 19.411], [7.23, 8.261, 22.739], [5.631, 5.959, 15.762], [5.41, 9.206, 13.369], [0.182, 3.777, 19.447], [2.626, 5.251, 15.351], [0.258, 3.693, 17.213], [1.302, 5.196, 17.652], [4.447, 7.178, 15.977], [7.151, 6.486, 15.344], [4.361, 1.875, 18.337], [6.114, 8.975, 14.819], [8.93, 0.173, 18.79], [8.099, 7.947, 14.01], [7.133, 2.901, 16.185], [7.733, 1.137, 11.86], [7.883, 2.969, 17.562], [9.292, 8.953, 15.559], [5.496, 1.667, 20.799], [0.329, 3.665, 15.656], [3.278, 1.986, 16.941], [3.879, 9.73, 19.01], [7.136, 1.599, 18.664], [5.396, 0.513, 13.202], [10.408, 8.824, 16.802], [9.081, 4.548, 17.485], [1.226, 7.828, 16.222], [1.75, 2.441, 17.602]]}, "structure_after_r2SCAN": {"cell_angstrom": [10.5, 10.5, 30.0], "elements": "O O O O O O Si Si Si O O O Si O Si Si Si Si O O O O O Si O O O Si O O Si O O O Si O O O Si O O Si O O O O O Si Si O Si O O O O O Si O O Si O Si O Si Si Si O O Si O O O O Hf Hf O Hf Hf O O Hf O O O Hf O O O O O O O Hf O Hf O O O O O Hf Hf O O O Hf Hf Hf O Hf O Hf O O O Hf O Hf O O O O O Hf O O O O O Hf O O Hf O Hf O O O Hf O O Hf Hf O V V O O V O O O O O Y Y O O V O O O V O O O V O O O", "tags": "11001100000011010001100001110101101101101100000100001011100001010101011112222112122221212122212121222122211211112112121221211112221211111111221211111111111111111111111111", "positions_angstrom": [[9.304, 6.535, 12.753], [3.028, 3.693, 12.862], [2.245, 6.961, 6.033], [9.739, 0.756, 5.246], [1.501, 0.948, 11.307], [7.796, 10.293, 9.652], [4.377, 3.445, 6.814], [8.325, 4.834, 6.595], [2.793, 5.748, 6.961], [3.972, 4.904, 6.182], [1.731, 2.239, 8.885], [9.006, 8.667, 5.574], [6.082, 1.215, 11.935], [3.811, 8.16, 13.191], [6.05, 4.673, 8.823], [8.769, 0.545, 10.775], [5.438, 9.182, 6.651], [8.047, 7.608, 6.371], [8.058, 1.578, 7.017], [6.924, 3.798, 9.844], [3.514, 7.539, 10.675], [2.16, 9.079, 7.784], [0.265, 2.458, 6.823], [9.608, 6.411, 8.606], [4.755, 3.789, 8.375], [9.314, 6.058, 10.157], [3.361, 4.932, 10.473], [0.801, 9.965, 11.359], [3.973, 8.956, 5.975], [7.034, 5.556, 11.794], [6.451, 1.424, 6.895], [9.822, 1.677, 10.163], [5.082, 4.487, 14.333], [10.213, 9.863, 7.454], [2.35, 4.598, 11.691], [1.164, 3.626, 11.076], [1.187, 9.284, 5.376], [5.526, 6.047, 9.499], [7.074, 3.926, 11.452], [9.506, 5.06, 7.707], [2.055, 6.116, 12.32], [3.597, 3.792, 14.364], [5.422, 9.258, 8.294], [1.712, 4.614, 7.433], [3.032, 2.526, 6.701], [6.487, 8.022, 6.244], [5.645, 2.652, 6.183], [3.934, 6.277, 9.744], [9.346, 2.083, 6.157], [3.34, 6.514, 8.274], [2.411, 8.58, 6.248], [6.914, 4.845, 7.442], [6.464, 8.61, 12.334], [8.411, 7.38, 7.98], [0.672, 9.514, 9.845], [9.712, 10.084, 11.747], [0.916, 2.161, 10.339], [0.404, 7.352, 8.377], [8.251, 6.157, 5.658], [1.647, 2.975, 7.455], [6.047, 0.08, 6.091], [2.719, 7.622, 12.102], [5.942, 1.275, 8.428], [8.738, 5.591, 11.622], [10.173, 9.781, 5.832], [6.163, 10.421, 9.275], [8.738, 3.546, 5.673], [5.453, 0.353, 10.681], [0.667, 8.96, 8.397], [8.709, 3.922, 11.757], [1.575, 8.795, 12.148], [5.987, 2.859, 12.05], [3.697, 2.335, 15.132], [1.908, 3.777, 22.872], [8.905, 3.771, 22.878], [0.156, -0.365, 22.581], [0.162, 6.36, 23.974], [7.019, 7.636, 20.247], [5.4, 8.91, 20.705], [7.159, 4.886, 22.594], [7.182, 2.173, 20.318], [7.159, -0.363, 22.588], [5.411, 5.216, 24.405], [0.141, 2.357, 22.39], [3.658, 1.107, 23.974], [10.36, 5.844, 19.583], [1.906, -0.033, 24.391], [9.391, 1.553, 17.137], [5.405, 2.405, 24.358], [1.987, 8.852, 20.79], [1.916, 7.66, 24.337], [3.675, 7.609, 22.385], [0.153, 1.108, 23.973], [0.435, 9.85, 16.913], [3.666, 6.362, 23.973], [3.605, 3.707, 18.964], [8.912, 7.658, 24.351], [7.397, 5.953, 19.237], [1.912, 5.22, 24.397], [1.9, 2.407, 24.34], [5.412, 9.022, 22.869], [0.302, 7.762, 20.118], [8.908, -0.038, 24.398], [3.661, -0.363, 22.579], [5.416, 7.658, 24.348], [5.339, 4.885, 19.046], [5.464, -0.323, 18.962], [5.411, 3.771, 22.881], [9.576, 7.924, 18.036], [3.738, 2.239, 20.282], [8.858, 1.079, 20.264], [2.529, 6.185, 16.561], [5.403, -0.038, 24.396], [2.273, 0.955, 19.85], [1.928, 3.321, 20.836], [7.156, 1.108, 23.98], [6.965, 8.897, 18.664], [8.907, 9.021, 22.871], [0.249, -0.323, 19.48], [8.914, 5.215, 24.402], [3.666, 2.358, 22.392], [7.085, 3.428, 18.679], [3.663, 4.884, 22.589], [1.959, -0.588, 18.378], [3.422, 6.066, 18.448], [5.67, 4.882, 17.053], [5.211, 6.441, 20.28], [8.899, 2.405, 24.356], [7.154, 2.355, 22.395], [1.91, 9.026, 22.865], [8.886, 8.474, 20.66], [0.158, 4.883, 22.588], [3.486, 7.56, 20.102], [5.485, 3.599, 20.718], [0.336, 1.64, 20.376], [2.925, -0.143, 16.348], [8.631, 3.676, 20.79], [1.621, 7.926, 18.488], [1.761, 4.746, 19.377], [2.01, 6.27, 20.634], [0.156, 7.608, 22.388], [7.164, 6.362, 23.98], [8.892, 4.646, 19.081], [7.165, 7.606, 22.39], [5.575, 5.662, 15.55], [5.299, 9.192, 13.366], [0.126, 3.149, 19.094], [2.682, 4.741, 15.27], [0.212, 3.154, 16.871], [1.181, 4.697, 17.368], [4.329, 6.811, 15.804], [7.042, 6.3, 15.12], [4.283, 1.273, 18.006], [6.024, 8.9, 14.793], [8.875, -0.386, 18.414], [7.945, 7.767, 13.799], [7.065, 2.347, 15.833], [7.704, 1.096, 11.86], [7.825, 2.377, 17.206], [9.124, 8.601, 15.443], [5.435, 1.04, 20.434], [0.306, 3.151, 15.313], [3.238, 1.449, 16.592], [3.844, 9.09, 18.65], [7.064, 1.009, 18.28], [5.35, 0.496, 13.194], [10.353, 8.288, 16.529], [9.014, 3.96, 17.142], [1.059, 7.265, 15.812], [1.721, 1.96, 17.226]]}, "run_times": ["melt and quench of 2 cells with the learned potential PET-MAD, 64 runs (170 atoms): 2,615 to 6,395 s each on 4 vCPUs (AMD EPYC, Intel Xeon).", "r²SCAN relaxation, 128 runs (170 atoms): 99 to 728 s each on 16 vCPUs (AMD EPYC, Intel Xeon).", "HSE06 single point, 4 runs (170 atoms): 606 to 1,028 s each on 16 vCPUs (AMD EPYC, Intel Xeon)."]}